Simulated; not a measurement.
{"formula": "CsTlI2", "space_group": "P4/mmm", "property": "refractive index and optical absorption", "method": {"name": "r²SCAN with spin–orbit coupling, by independent particles, with the shift that would give HSE06's gap without the coupling, and without excitons, local fields or phonons", "program": "dft", "known_error": "In our tests it missed 15 measured gaps of compounds of Tl, Pb or Bi by 0.4 eV on average, mostly too low, and eight refractive indices were 4% too high."}, "notes": ["Each transition is smeared by 0.1 eV, which limits how well an onset is placed.", "In our tests on five halides of Tl or Pb, HSE06's gap with the coupling was 0.4 to 1.0 eV narrower than the measured one.", "The remaining notes are on the crystal's structure and ground state.", "Without spin–orbit coupling, the gap in r²SCAN+rVV10 of a halide of Tl or Pb is typically about 10% too narrow.", "With spin–orbit coupling a gap in r²SCAN+rVV10 is usually too narrow, so it needn't be nearer the real one than the gap without."], "structure": {"cell": {"a": 4.349, "c": 8.749}, "sites": [["Cs", "1a", 0, 0, 0], ["Tl", "1b", 0, 0, 0.5], ["I", "2h", 0.5, 0.5, 0.2673]], "relaxed_in": "r²SCAN+rVV10", "starting_structure": "a calculated one from the Alexandria database"}, "values": {"refractive_index_at_long_wavelengths": 2.17, "electronic_permittivity": 4.72, "refractive_index_at_589_nm": 2.3, "refractive_index_at_589_nm_by_polarisation": {"across c": 2.31, "along c": 2.29}, "birefringence_at_long_wavelengths": 0.015, "birefringence_at_589_nm": 0.021, "abbe_number": 12, "onset_of_direct_absorption_at_1_per_μm_eV": 3.38, "onset_above_band_gap_eV": 0.51, "onset_of_direct_absorption_at_10_per_μm_eV": 3.8, "direct_absorption_at_589_nm_per_μm": 0, "efficiency_of_an_ideal_solar_cell_0.5_μm_thick_by_direct_absorption_percent": 1.6}, "ground_state": {"method": "r²SCAN+rVV10", "program": "dft", "energy_above_hull_meV_per_atom": 20, "magnetic_order": "none"}, "notes_on_the_results": {"notes": ["Every transition is moved up by 0.39 eV, which without the coupling would make the least direct gap 3.84 eV, as in HSE06. The coupling narrows r²SCAN's least direct gap by 0.52 eV, to 2.94 eV, which the shift makes 3.32 eV. It narrows r²SCAN's band gap by 0.53 eV, and the same change turns the 3.40 eV in HSE06 into 2.87 eV.", "Some polarisation reaches 1 per μm at 3.35 eV, and at 3.44 eV all of them do, a spread of 0.09 eV. By axis, it is first reached at 3.35 eV across c and 3.44 eV along c.", "Up to 10 eV, the mean ε₂, smoothed by 0.1 eV, has peaks of 6.9 at 4.2 eV, 6.8 at 5.1 eV, 6.6 at 5.8 eV and 4.1 at 7.7 eV.", "Sunlight (AM1.5G) offers 2.6 mA/cm² above the band gap of 2.87 eV, of which a film 500 nm thick on a mirror, with no reflection at its front, absorbs 0.7 by direct transitions. With only the radiative loss of a perfect absorber with that gap, a film's efficiency would be 1.6%. With so indirect a gap a real film also absorbs with a phonon's help, as silicon does, and could be far more efficient.", "Without the coupling, by the same functional and shift, absorption would reach 1 per μm at 3.86 eV, which is 0.46 eV above its band gap of 3.40 eV; the spread between polarisations would be 0.15 eV; the index at 589 nm would be 2.24; the Abbe number would be 15.1; a film's efficiency would be 0.1%."]}, "run_times": {"this_property": ["r²SCAN single point, 2 runs (4 atoms): 3 s (64 k-points) and 4 s (216 k-points) on 4 vCPUs (AMD EPYC).", "r²SCAN single point with band energies, 3 runs (4 atoms, 64 k-points): from 5 s (bands at 21 k-points) to 7 s (bands at 60 k-points) on 4 vCPUs (AMD EPYC), summing to 17 s.", "HSE06 single point with band energies (4 atoms, 64 k-points, bands at 3 k-points): 6 s on 16 vCPUs (AMD EPYC).", "r²SCAN+SOC single point with band energies (4 atoms, 64 k-points, with a search for the band edges over many further k-points): 8 s on 16 vCPUs (Intel Xeon).", "r²SCAN+SOC single point with independent-particle optics (4 atoms, 128 k-points, 16,000-point k-mesh for the optics, 114 bands): 3.0 min on 16 vCPUs (AMD EPYC).", "r²SCAN single point with independent-particle optics (4 atoms, 128 k-points, 16,000-point k-mesh for the optics, 57 bands): 28 s on 16 vCPUs (AMD EPYC).", "r²SCAN single point with independent-particle optics (4 atoms, 100 k-points, 50-point k-mesh for the optics, 57 bands, k·p interpolation between the k-points): 14 s on 4 vCPUs (AMD EPYC).", "Together these used 61 vCPU-minutes."]}}